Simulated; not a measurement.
{"formula": "K3Cr(CN)6", "space_group": "P2_1/c", "property": "magnetic ordering temperature, exchange couplings and magnons", "method": {"name": "r²SCAN fit to collinear orders' energies, with a classical Monte Carlo", "program": "The DFT code and UppASD 6.0.2", "known_error": "On insulators in our tests, it came within a quarter of the measured ordering temperature for 8 of 17, and was mostly too high."}, "notes": ["These values belong to the calculated collinear order, which may well not be the real one, and another order would have others.", "The couplings are from the energies of collinear orders, with the relaxed crystal held. 14 runs were made, in cells of up to 128 atoms. The k-meshes have 6 to 12 points.", "The Curie–Weiss temperature is much rougher than an ordering temperature, and can have the wrong sign where couplings compete.", "With the same couplings, quantum spins S would have mean-field and Curie–Weiss temperatures (S + 1)/S times as large as these classical ones.", "For Cr, Mn, Fe and Ni, r²SCAN's couplings are about 1.2 to 2.2 times too strong (judging by Alaei et al., arXiv:2504.15764). Classical spins order too low, which partly hides that in the temperature.", "The remaining notes are on the crystal's structure and ground state.", "r²SCAN can choose the wrong magnetic order, or give one to a crystal that really has none."], "caution": "Some of these results are doubtful; see the notes after them.", "values": {"curie_temperature_K": null}, "structure": {"cell": {"a": 8.455, "b": 13.637, "c": 13.535, "beta": 128.56}, "sites": [["K", "4e", 0.107, 0.2394, 0.4799], ["K", "4e", 0.1458, 0.0025, 0.7717], ["K", "4e", 0.3341, 0.5009, 0.7101], ["Cr", "4e", 0.3951, 0.7434, 0.019], ["C", "4e", 0.167, 0.6599, 0.4639], ["C", "4e", 0.22, 0.6815, 0.8422], ["C", "4e", 0.2859, 0.6491, 0.0817], ["C", "4e", 0.373, 0.1473, 0.4188], ["C", "4e", 0.4344, 0.1893, 0.8082], ["C", "4e", 0.4868, 0.1562, 0.033], ["N", "4e", 0.0392, 0.6055, 0.4365], ["N", "4e", 0.1202, 0.6461, 0.7421], ["N", "4e", 0.2261, 0.6001, 0.1225], ["N", "4e", 0.2363, 0.0954, 0.3796], ["N", "4e", 0.3414, 0.146, 0.7134], ["N", "4e", 0.4156, 0.0979, 0.0577]], "relaxed_in": "r²SCAN", "starting_structure": "a measured one from the Crystallography Open Database"}, "ground_state": {"method": "r²SCAN", "program": "dft", "energy_above_hull_meV_per_atom": 158, "magnetic_order": "ferromagnetic", "kind_of_order_is_decided_in_this_method": false}, "notes_on_the_results": {"notes": ["The fit is too poor for any of the figures below to be given as a value. Such a misfit comes from couplings of more than two spins, from orbitals that are filled differently in different orders, or from longer couplings than could be fitted.", "They are fitted to E = −Σ J e·e over pairs of unit vectors, so a positive J favours parallel spins. There are 7 couplings, out to 9.1 Å, which take in those of longer bonds. Of the couplings, 6 are too small to tell from none, and taken as none. The fit misses the energies by 0.01 meV per spin, where those energies span 0.11 meV per spin. The spins are Cr 3.0 μB, by the orders' net moments.", "The chief couplings in meV, each with the first atom's number of such neighbours: Cr–Cr −0.03 (2 at 8.45 Å).", "All of one atom's couplings add up to: Cr −0.07 meV.", "Cooled in UppASD, the model ends in a spiral or canted state, 0.07 meV per spin below this order. In that state the Cr–Cr pairs at 8.45 Å that are parallel in this order have a mean cosine of −1.00.", "In a classical Monte Carlo (UppASD) it is disordered even at a twenty-fifth of the 0.26 K of mean field, so no ordering temperature or magnons are given. Its couplings of over a twentieth of the strongest join the spins only into chains. The Curie–Weiss temperature is −0.26 K for these classical spins.", "The remaining notes are on the crystal's structure and ground state.", "The crystal's relaxation began in space group P-1 with 64 atoms in the primitive cell, and ended within 0.03 Å of the higher symmetry of space group P2_1/c.", "The magnetic order is undecided, since the lowest states are too close to rank with confidence.", "Without a U, the gap in r²SCAN of a compound with moments on an open d shell can be several times too narrow."]}, "run_times": {"this_property": ["r²SCAN single point, 14 runs (spin-polarised): from 24 s (64 atoms, 12 k-points) to 2.2 min (128 atoms, 8 k-points) on 16 vCPUs (Intel Xeon), summing to 14 min.", "UppASD, classical Heisenberg Monte Carlo temperature scan with the model's ground state (4 spins and 4 couplings per cell, supercells of some thousands of spins): 26 s on 16 vCPUs (AMD EPYC).", "Together these used 3.9 vCPU-hours."]}}